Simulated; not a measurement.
{"formula": "LaBiIn2Se4", "space_group": "P2/m", "property": "surface energy and work function", "of": {"face": "(1 0 0)", "termination": "half a plane of BiIn, with Se at 1.69 Å beneath it as cut"}, "method": {"name": "r²SCAN+rVV10 on a slab", "program": "dft", "known_error": "In our r²SCAN tests, work functions were 0.2 eV too low on average and up to 0.7 (37 faces of 16 crystals), and five elements' mean surface energies within 21% of measurement; compounds' are untested."}, "notes": ["The surface stress is rough: in our test on one face of a metal, it went from 0.8 to 1.9 N/m with the mesh and the thickness.", "The cut leaves half of one plane on each side, and a face that ends in a whole plane can have very different values.", "The cut breaks 8.9 Bi–Se (2.98 to 2.99 Å) and 8.9 In–Se (3.22 to 3.23 Å) bonds per nm², for the two new faces together.", "The slab is bare and stoichiometric. A learned potential (PET-OMat) chose its cut and starting positions, from which r²SCAN+rVV10 relaxed it. A reconstruction may have been missed, and no other thickness was tried.", "The values leave out spin–orbit coupling.", "The remaining notes are on the crystal's structure and ground state.", "Without spin–orbit coupling, the gap in r²SCAN+rVV10 of a compound of Pb, Bi or Po can be far wider than the real one, as it is in PbTe and Bi₂Te₃."], "caution": "Some of these results are doubtful; see the notes after them.", "structure": {"cell": {"a": 7.438, "b": 4.297, "c": 7.887, "beta": 108.42}, "sites": [["La", "1a", 0, 0, 0], ["Bi", "1e", 0.5, 0.5, 0], ["In", "1f", 0, 0.5, 0.5], ["In", "1g", 0.5, 0, 0.5], ["Se", "2m", 0.2605, 0, 0.7754], ["Se", "2n", 0.2429, 0.5, 0.2232]], "relaxed_in": "r²SCAN+rVV10", "starting_structure": "a calculated one from the Alexandria database", "slab": {"atoms": 32, "thickness_A": 14.1, "surface_cell": {"a": 7.89, "b": 8.59, "gamma": 90.0}}}, "values": {"surface_energy_J_per_m2": 0.37, "work_function_eV": null, "tensile_surface_stress_averaged_over_directions_N_per_m": 0.1, "outer_atoms_move_out_from_slab_middle_A": {"Bi": -0.5, "In": -0.15}}, "ground_state": {"method": "r²SCAN+rVV10", "program": "dft", "energy_above_hull_meV_per_atom": 158, "magnetic_order": "none"}, "notes_on_the_results": {"notes": ["The crystal has next to no gap, but the slab has one of 0.92 eV, and its Fermi level is taken at the middle of that. So its levels are unreliable, and aren't given as values.", "The atoms of so soft a crystal can stay where the learned potential left them, with forces under the limit, so the outer atoms' moves are unsure.", "The remaining notes are on the crystal's structure and ground state.", "Spin–orbit coupling takes the ground state's density of states at the Fermi level from 0.00 to 0.02 per eV per atom."]}, "run_times": {"this_property": ["The learned potential PET-OMat, first guess at the structure, which DFT may not use (8 atoms): 9 s on 4 vCPUs (Intel Xeon).", "The learned potential PET-OMat, screening and relaxations of candidate slabs, 3 runs (at most 128 atoms): from 47 s (1 face) to 4.4 min (13 faces) on 16 vCPUs (AMD EPYC), summing to 6.5 min.", "r²SCAN+rVV10 relaxation in a fixed cell, 4 runs (cell with vacuum): from 43 s to 2.0 min (both of those: 32 atoms, 25 k-points, 5 steps) on 16 vCPUs, summing to 6.6 min.", "r²SCAN+rVV10 single point, 8 runs: from 20 s (16 atoms, 504 k-points) to 67 s (32 atoms, 49 k-points, cell with vacuum) on 16 vCPUs, summing to 6.0 min.", "r²SCAN+rVV10 single point with band energies, 4 runs (cell with vacuum): from 56 s (32 atoms, 49 k-points, bands at 16 k-points) to 3.0 min (48 atoms, 49 k-points, bands at 16 k-points) on 16 vCPUs, summing to 9.2 min.", "Together these used 7.5 vCPU-hours.", "These runs were for 4 cuts of its faces together."]}}